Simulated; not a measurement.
{"formula": "NaYPuBr6", "space_group": "P-31c", "property": "magnetic ground state among collinear orders", "method": {"name": "r²SCAN+U (U = 1 eV on Pu)", "program": "dft", "known_error": "Our tests don't give its error for the magnetic order of a compound of Np or Pu, and it can choose the wrong order, or give one to a crystal that really has none."}, "notes": ["The moments are spins alone, and a site's is that within a sphere whose radius is about 0.4 of its atom's shortest bond.", "The values with spin–orbit coupling rest on a further run, with no atom moved and the spins started along c. All the others leave it out. A small change in an actinide's spin doesn't show that the coupling matters little.", "The moments on plutonium are the spins alone, without the orbital moment, which opposes the spin and is usually as large or larger. The real moments on plutonium, and their order, may be quite different, or they may vanish. With five 5f electrons plutonium's real moment is about 1 μB at most, and with six it is zero, so a larger spin here doesn't mean a larger real moment.", "The ground state's two gaps alone don't show whether spin–orbit coupling has inverted the bands.", "With spin–orbit coupling a gap in r²SCAN+U is usually too narrow, unless the bands are inverted, so it needn't be nearer the real one than the gap without."], "caution": "Some of these results are doubtful; see the notes after them.", "values": {"magnetic_order": "ferromagnetic", "kind_of_order_is_decided_in_this_method": false, "net_moment_μB_per_formula_unit": 6.0, "magnetisation_T": 0.23, "site_moments_μB": {"Y": 0.04, "Pu": 5.53}, "with_spin_orbit": {"sizes_of_spin_moments_μB": {"Pu": 5.35}, "net_spin_moment_μB_per_formula_unit": 5.86}, "without_it_on_the_same_k_points": {"sizes_of_spin_moments_μB": {"Pu": 5.53}, "net_spin_moment_μB_per_formula_unit": 6.0}, "list_of_orders": [{"order": "parallel spins", "energy_meV_per_magnetic_atom": 0}, {"order": "spins opposed in none of the Pu–Pu pairs at 7.39 Å and half at 7.77 Å", "energy_meV_per_magnetic_atom": 0.1}, {"order": "spins opposed in none of the Pu–Pu pairs at 7.39 Å and all at 7.77 Å", "energy_meV_per_magnetic_atom": 0.2}, {"order": "spins opposed in 2/3 of the Pu–Pu pairs at 7.39 Å and 1/3 at 7.77 Å", "energy_meV_per_magnetic_atom": 1.0}]}, "structure": {"cell": {"a": 7.394, "c": 12.985}, "sites": [["Na", "2b", 0, 0, 0], ["Y", "2c", "1/3", "2/3", 0.25], ["Pu", "2d", "2/3", "1/3", 0.25], ["Br", "12i", 0.0217, 0.3554, 0.1261]], "relaxed_in": "r²SCAN+U (U = 1 eV on Pu)", "starting_structure": "a calculated one from the Alexandria database"}, "ground_state": {"method": "r²SCAN+U", "program": "dft", "energy_above_hull_meV_per_atom": 1}, "notes_on_the_results": {"notes": ["By their coarse meshes of k-points, the list's energies can be several meV off.", "The magnetic order is undecided, since the lowest states are too close to rank with confidence. One of them has opposed spins and no net moment, and the values are for another. The spins lie 7.4 Å or more apart and hardly couple, so they would be paramagnetic at all but the lowest temperatures.", "This is the lowest state found from six collinear starts. The list's distances and energies, per Pu, are from rougher runs with fewer k-points, on the structure relaxed from parallel spins. In the rougher runs, an opposed order at +1.0 meV per Pu has a gap in r²SCAN+U that is 0.07 eV wider than parallel spins'. The list leaves out further states, from +1.0 up.", "The electrons with a U may settle in several states, and this is the lowest that a search found in this cell."]}}